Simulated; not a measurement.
{"formula": "TiTa2W2Mo4", "space_group": "C2/m", "property": "plasma frequency and Fermi velocity", "method": {"name": "r²SCAN", "program": "The DFT code and BoltzTraP2 26.3.1", "known_error": "In our tests on 28 metals, its plasma frequencies missed the measured ones by 13% in the median and were mostly too high, most of all in the magnets Fe and FeSn, at 1.7 and 2.6 times the measured."}, "notes": ["BoltzTraP2 interpolated the bands from 2871 irreducible k-points. The sums over the Fermi surface are at 300 K, without spin–orbit coupling. The plasma frequency is Drude's, unscreened. All electrons are taken to have one mean free path λ, which isn't calculated. Correlations that make electrons heavier are left out."], "values": {"plasma_frequency_eV": 6.04, "rms_fermi_velocity_1e5_m_per_s": 6.74, "resistivity_times_mean_free_path_1e-16_ohm_m2": 9.46, "lowest_plasma_frequency_eV": 5.16, "highest_plasma_frequency_eV": 6.59, "resistivity_times_mean_free_path_along_best_axis_1e-16_ohm_m2": 8.1, "resistivity_times_mean_free_path_along_worst_axis_1e-16_ohm_m2": 12.7}, "structure": {"cell": {"a": 13.579, "b": 3.176, "c": 7.101, "beta": 108.23}, "sites": [["Ti", "2a", 0, 0, 0], ["Ta", "4i", 0.1092, 0, 0.6664], ["W", "4i", 0.3291, 0, 0.9952], ["Mo", "4i", 0.2183, 0, 0.3318], ["Mo", "4i", 0.441, 0, 0.6678]], "relaxed_in": "r²SCAN", "starting_structure": "a calculated one from the Alexandria database"}, "ground_state": {"method": "r²SCAN", "program": "dft", "energy_above_hull_meV_per_atom": 29, "magnetic_order": "none"}, "notes_on_the_results": {"notes": ["The plasma frequency is 6.59 eV along b, 6.26 at 10° from c and 5.16 at 10° from the normal to the bc plane, with a root mean square of 6.04. On their own k-mesh, these sums have 0.50 states per eV and atom at the Fermi level.", "The resistivity times λ is 8.10 × 10⁻¹⁶ Ω m² along b, 8.70 at 8° from c and 12.7 at 8° from the normal to the bc plane, with a harmonic mean of 9.46."]}, "run_times": {"this_property": ["r²SCAN single point with band energies, 8 runs (9 atoms, 405 k-points): from 12 s (bands at 144 k-points) to 37 s (bands at 1,436 k-points) on 16 vCPUs (AMD EPYC), summing to 2.7 min.", "BoltzTraP2, band interpolation and Boltzmann transport, 4 runs (9 atoms, 9 bands): from 7 s (144 irreducible k-points) to 63 s (2,871 irreducible k-points) on 4 vCPUs (Intel Xeon), summing to 99 s.", "Together these used 50 vCPU-minutes."]}}